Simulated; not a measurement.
{"series": "infrared bands: on α-cristobalite SiO₂(101) with 4.9 single silanols per nm²: first HfCl₄ binds at O–H and loses Cl as HCl; then H₂O replaces the grafted group's Cl with OH, releasing HCl (three times); and in this step MCl₄ binds at the grafted group's O–H and loses Cl as HCl", "what_changes": "the central atom M", "about": "These values are gathered from the members' own records, and the series may have further members that aren't given here. A pair of members is compared in the methods that have both. The methods disagree on it if two put it in opposite orders, each by more than any stated margin, and it's otherwise too close to tell if one is within that margin. Signs are counted likewise. A percentage is null where the mean size is within the margin. Agreement between methods doesn't show that they're right.", "quantities": [{"quantity": "the harmonic wavenumber of the mean O–H stretch of OH on M, after the step, in cm⁻¹", "methods_and_checks": ["Plane-wave PAW DFT on slabs in VASP 6.6.1, with each method's force constants at its own minimum, for the atoms around the named group alone. In the quantity's name, M stands for an added group's central atom, A for one of the face's own atoms other than C, N, O or a chalcogen, and Hal for a halogen. A mean is over r²SCAN+rVV10's modes of that motion, by our code's assignment, whatever their phase or intensity, so neither it nor a highest mode need be where a member's band peaks. The other methods' modes are matched to those. Anharmonicity, which these values lack, lowers a stretch of H by about 4%, or more if it's hydrogen-bonded. Against 27 measured bands of groups on oxides and nitrides, mostly as powders or films, r²SCAN+rVV10's wavenumbers (with anharmonicity for stretches of H, and otherwise harmonic) are a median 1.5% off, or 27 cm⁻¹, with 11 too high. 25 are within 6%, and the worst is 9% off. Of 24 differences of 20 cm⁻¹ or more between like bands, 19 have the right sign, and their median error is 60%. 2 more measured bands couldn't be matched with a calculated one. 1 hadn't finished, and couldn't turn the verdict. That missed our marks, which were a median of 2.5%, nine in ten within 6%, four signs in five, and differences to 50%."], "members": [{"member": "Hf", "note": "Here it's the mean O–H stretch of OH on Hf. Its own record lists a doubt.", "r²SCAN+rVV10": 3860.0, "rev-vdW-DF2": 3736.0, "PBEsol": 3755.0}, {"member": "Si", "note": "Here it's the mean O–H stretch of OH on Hf.", "r²SCAN+rVV10": 3837.0, "rev-vdW-DF2": 3711.0, "PBEsol": 3734.0}, {"member": "Ti", "note": "Here it's the mean O–H stretch of OH on Hf. Its own record lists a doubt.", "r²SCAN+rVV10": 3860.0, "rev-vdW-DF2": 3735.0, "PBEsol": 3754.0}, {"member": "Zr", "note": "Here it's the mean O–H stretch of OH on Hf. Its own record lists a doubt.", "r²SCAN+rVV10": 3861.0, "rev-vdW-DF2": 3736.0, "PBEsol": 3754.0}], "agreement": {"margin": 10.0, "all methods": {"on_each_member's_sign": {"agree": 4, "disagree": 0}, "on_each_pair's_order": {"agree": 3, "disagree": 0, "too_close_to_tell": 3}}, "rev-vdW-DF2 against r²SCAN+rVV10": {"on_each_member's_sign": {"agree": 4, "disagree": 0}, "on_each_pair's_order": {"agree": 3, "disagree": 0, "too_close_to_tell": 3}, "mean_difference": -125.0, "mean_absolute_difference_as_percent_of_the_mean_size": 3.2, "mean_absolute_difference_in_changes_between_members_as_percent_of_their_mean_size": 8.3}, "PBEsol against r²SCAN+rVV10": {"on_each_member's_sign": {"agree": 4, "disagree": 0}, "on_each_pair's_order": {"agree": 3, "disagree": 0, "too_close_to_tell": 3}, "mean_difference": -105.0, "mean_absolute_difference_as_percent_of_the_mean_size": 2.7, "mean_absolute_difference_in_changes_between_members_as_percent_of_their_mean_size": 18.1}}}, {"quantity": "the harmonic wavenumber of the mean O–H stretch of OH on two M, after the step, in cm⁻¹", "methods_and_checks": ["Plane-wave PAW DFT on slabs in VASP 6.6.1, with each method's force constants at its own minimum, for the atoms around the named group alone. In the quantity's name, M stands for an added group's central atom, A for one of the face's own atoms other than C, N, O or a chalcogen, and Hal for a halogen. A mean is over r²SCAN+rVV10's modes of that motion, by our code's assignment, whatever their phase or intensity, so neither it nor a highest mode need be where a member's band peaks. The other methods' modes are matched to those. Anharmonicity, which these values lack, lowers a stretch of H by about 4%, or more if it's hydrogen-bonded. Against 27 measured bands of groups on oxides and nitrides, mostly as powders or films, r²SCAN+rVV10's wavenumbers (with anharmonicity for stretches of H, and otherwise harmonic) are a median 1.5% off, or 27 cm⁻¹, with 11 too high. 25 are within 6%, and the worst is 9% off. Of 24 differences of 20 cm⁻¹ or more between like bands, 19 have the right sign, and their median error is 60%. 2 more measured bands couldn't be matched with a calculated one. 1 hadn't finished, and couldn't turn the verdict. That missed our marks, which were a median of 2.5%, nine in ten within 6%, four signs in five, and differences to 50%."], "members": [{"member": "Hf", "note": "Here it's the mean O–H stretch of OH on two Hf. Its own record lists a doubt.", "r²SCAN+rVV10": 3797.0, "rev-vdW-DF2": 3669.0, "PBEsol": 3687.0}, {"member": "Ti", "note": "Here it's the mean O–H stretch of OH on Hf and Ti. Its own record lists a doubt.", "r²SCAN+rVV10": 3799.0, "rev-vdW-DF2": 3666.0, "PBEsol": 3671.0}, {"member": "Zr", "note": "Here it's the mean O–H stretch of OH on Hf and Zr. Its own record lists a doubt.", "r²SCAN+rVV10": 3797.0, "rev-vdW-DF2": 3669.0, "PBEsol": 3685.0}], "agreement": {"margin": 10.0, "all methods": {"on_each_member's_sign": {"agree": 3, "disagree": 0}, "on_each_pair's_order": {"agree": 0, "disagree": 0, "too_close_to_tell": 3}}, "rev-vdW-DF2 against r²SCAN+rVV10": {"on_each_member's_sign": {"agree": 3, "disagree": 0}, "on_each_pair's_order": {"agree": 0, "disagree": 0, "too_close_to_tell": 3}, "mean_difference": -130.0, "mean_absolute_difference_as_percent_of_the_mean_size": 3.4, "mean_absolute_difference_in_changes_between_members_as_percent_of_their_mean_size": null}, "PBEsol against r²SCAN+rVV10": {"on_each_member's_sign": {"agree": 3, "disagree": 0}, "on_each_pair's_order": {"agree": 0, "disagree": 0, "too_close_to_tell": 3}, "mean_difference": -117.0, "mean_absolute_difference_as_percent_of_the_mean_size": 3.1, "mean_absolute_difference_in_changes_between_members_as_percent_of_their_mean_size": null}}}, {"quantity": "the harmonic wavenumber of the mean O–H stretch of weakly hydrogen-bonded OH on A and M, after the step, in cm⁻¹", "methods_and_checks": ["Plane-wave PAW DFT on slabs in VASP 6.6.1, with each method's force constants at its own minimum, for the atoms around the named group alone. In the quantity's name, M stands for an added group's central atom, A for one of the face's own atoms other than C, N, O or a chalcogen, and Hal for a halogen. A mean is over r²SCAN+rVV10's modes of that motion, by our code's assignment, whatever their phase or intensity, so neither it nor a highest mode need be where a member's band peaks. The other methods' modes are matched to those. Anharmonicity, which these values lack, lowers a stretch of H by about 4%, or more if it's hydrogen-bonded. Against 27 measured bands of groups on oxides and nitrides, mostly as powders or films, r²SCAN+rVV10's wavenumbers (with anharmonicity for stretches of H, and otherwise harmonic) are a median 1.5% off, or 27 cm⁻¹, with 11 too high. 25 are within 6%, and the worst is 9% off. Of 24 differences of 20 cm⁻¹ or more between like bands, 19 have the right sign, and their median error is 60%. 2 more measured bands couldn't be matched with a calculated one. 1 hadn't finished, and couldn't turn the verdict. That missed our marks, which were a median of 2.5%, nine in ten within 6%, four signs in five, and differences to 50%."], "members": [{"member": "Hf", "note": "Here it's the mean O–H stretch of weakly hydrogen-bonded OH on Hf and Si. Its own record lists a doubt.", "r²SCAN+rVV10": 3543.0, "rev-vdW-DF2": 3408.0, "PBEsol": 3433.0}, {"member": "Ti", "note": "Here it's the mean O–H stretch of weakly hydrogen-bonded OH on Hf and Si. Its own record lists a doubt.", "r²SCAN+rVV10": 3536.0, "rev-vdW-DF2": 3399.0, "PBEsol": 3401.0}, {"member": "Zr", "note": "Here it's the mean O–H stretch of weakly hydrogen-bonded OH on Hf and Si. Its own record lists a doubt.", "r²SCAN+rVV10": 3550.0, "rev-vdW-DF2": 3420.0, "PBEsol": 3436.0}], "agreement": {"margin": 10.0, "all methods": {"on_each_member's_sign": {"agree": 3, "disagree": 0}, "on_each_pair's_order": {"agree": 1, "disagree": 0, "too_close_to_tell": 2}}, "rev-vdW-DF2 against r²SCAN+rVV10": {"on_each_member's_sign": {"agree": 3, "disagree": 0}, "on_each_pair's_order": {"agree": 1, "disagree": 0, "too_close_to_tell": 2}, "mean_difference": -134.0, "mean_absolute_difference_as_percent_of_the_mean_size": 3.8, "mean_absolute_difference_in_changes_between_members_as_percent_of_their_mean_size": null}, "PBEsol against r²SCAN+rVV10": {"on_each_member's_sign": {"agree": 3, "disagree": 0}, "on_each_pair's_order": {"agree": 1, "disagree": 0, "too_close_to_tell": 2}, "mean_difference": -120.0, "mean_absolute_difference_as_percent_of_the_mean_size": 3.4, "mean_absolute_difference_in_changes_between_members_as_percent_of_their_mean_size": null}}}, {"quantity": "the harmonic wavenumber of the highest heavy-atom stretch of OH on M, after the step, in cm⁻¹", "methods_and_checks": ["Plane-wave PAW DFT on slabs in VASP 6.6.1, with each method's force constants at its own minimum, for the atoms around the named group alone. In the quantity's name, M stands for an added group's central atom, A for one of the face's own atoms other than C, N, O or a chalcogen, and Hal for a halogen. A mean is over r²SCAN+rVV10's modes of that motion, by our code's assignment, whatever their phase or intensity, so neither it nor a highest mode need be where a member's band peaks. The other methods' modes are matched to those. Anharmonicity, which these values lack, lowers a stretch of H by about 4%, or more if it's hydrogen-bonded. Against 27 measured bands of groups on oxides and nitrides, mostly as powders or films, r²SCAN+rVV10's wavenumbers (with anharmonicity for stretches of H, and otherwise harmonic) are a median 1.5% off, or 27 cm⁻¹, with 11 too high. 25 are within 6%, and the worst is 9% off. Of 24 differences of 20 cm⁻¹ or more between like bands, 19 have the right sign, and their median error is 60%. 2 more measured bands couldn't be matched with a calculated one. 1 hadn't finished, and couldn't turn the verdict. That missed our marks, which were a median of 2.5%, nine in ten within 6%, four signs in five, and differences to 50%."], "members": [{"member": "Hf", "note": "Here it's the highest heavy-atom stretch of OH on Hf. Its own record lists a doubt.", "r²SCAN+rVV10": 643.0, "rev-vdW-DF2": 624.0, "PBEsol": 634.0}, {"member": "Si", "note": "Here it's the highest heavy-atom stretch of OH on Hf.", "r²SCAN+rVV10": 633.0, "rev-vdW-DF2": 620.0, "PBEsol": 624.0}, {"member": "Zr", "note": "Here it's the highest heavy-atom stretch of OH on Hf. Its own record lists a doubt.", "r²SCAN+rVV10": 637.0, "rev-vdW-DF2": 622.0, "PBEsol": 632.0}], "agreement": {"margin": 10.0, "all methods": {"on_each_member's_sign": {"agree": 3, "disagree": 0}, "on_each_pair's_order": {"agree": 0, "disagree": 0, "too_close_to_tell": 3}}, "rev-vdW-DF2 against r²SCAN+rVV10": {"on_each_member's_sign": {"agree": 3, "disagree": 0}, "on_each_pair's_order": {"agree": 0, "disagree": 0, "too_close_to_tell": 3}, "mean_difference": -15.7, "mean_absolute_difference_as_percent_of_the_mean_size": 2.5, "mean_absolute_difference_in_changes_between_members_as_percent_of_their_mean_size": null}, "PBEsol against r²SCAN+rVV10": {"on_each_member's_sign": {"agree": 3, "disagree": 0}, "on_each_pair's_order": {"agree": 0, "disagree": 0, "too_close_to_tell": 3}, "mean_difference": -7.67, "mean_absolute_difference_as_percent_of_the_mean_size": 1.2, "mean_absolute_difference_in_changes_between_members_as_percent_of_their_mean_size": null}}}]}